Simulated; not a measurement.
{"formula": "C7H5O2I", "space_group": "P2_1", "property": "electric field gradients and quadrupole couplings", "method": {"name": "r²SCAN+rVV10", "program": "dft", "known_error": "In our tests on 74 crystals, 83 quadrupole couplings of various elements lay typically 10% from the measured ones, and within 25% four times in five, though small ones can be far off."}, "notes": ["The gradients are for atoms at rest. Vzz is the tensor's principal value of largest size. A coupling is the size of eQVzz/h, for the isotope's tabulated quadrupole moment Q (Stone, IAEA, INDC(NDS)-0833, 2021). A site's number counts its element's sites in the structure's order.", "Spin–orbit coupling is left out, which can move the gradients at and beside I. In our tests it moved some heavy elements' by next to nothing, and Bi's in Bi₂Se₃ by over half.", "Our tests had no ²H. Where water or a CH₃, NH₃ or NH₄ group turns, a measured coupling is an average, and can be far smaller.", "The remaining notes are on the crystal's structure and ground state.", "In a crystal of molecules, the gap in r²SCAN+rVV10 was typically 35 to 45% narrower than by G₀W₀ in our tests."], "values": {"sites": {"C1": {"Vzz_1e21_V_per_m2": -3.53, "asymmetry": 0.53}, "C2": {"Vzz_1e21_V_per_m2": 2.29, "asymmetry": 0.09}, "C3": {"Vzz_1e21_V_per_m2": 3.16, "asymmetry": 0.13}, "C4": {"Vzz_1e21_V_per_m2": 3.44, "asymmetry": 0.38}, "C5": {"Vzz_1e21_V_per_m2": -2.91, "asymmetry": 0.65}, "C6": {"Vzz_1e21_V_per_m2": 3.01, "asymmetry": 0.24}, "C7": {"Vzz_1e21_V_per_m2": 3.5, "asymmetry": 0.32}, "H1": {"Vzz_1e21_V_per_m2": 2.78, "asymmetry": 0.08, "isotope": "2H", "quadrupole_coupling_size_MHz": 0.192, "highest_NQR_line_MHz": 0.148}, "H2": {"Vzz_1e21_V_per_m2": 2.73, "asymmetry": 0.08, "isotope": "2H", "quadrupole_coupling_size_MHz": 0.189, "highest_NQR_line_MHz": 0.145}, "H3": {"Vzz_1e21_V_per_m2": 2.79, "asymmetry": 0.09, "isotope": "2H", "quadrupole_coupling_size_MHz": 0.192, "highest_NQR_line_MHz": 0.149}, "H4": {"Vzz_1e21_V_per_m2": 2.73, "asymmetry": 0.08, "isotope": "2H", "quadrupole_coupling_size_MHz": 0.188, "highest_NQR_line_MHz": 0.145}, "H5": {"Vzz_1e21_V_per_m2": 2.78, "asymmetry": 0.07, "isotope": "2H", "quadrupole_coupling_size_MHz": 0.192, "highest_NQR_line_MHz": 0.147}, "O1": {"Vzz_1e21_V_per_m2": -14.7, "asymmetry": 0.29, "isotope": "17O", "quadrupole_coupling_size_MHz": 9.13, "highest_NQR_line_MHz": 2.69}, "O2": {"Vzz_1e21_V_per_m2": 13.4, "asymmetry": 0.32, "isotope": "17O", "quadrupole_coupling_size_MHz": 8.27, "highest_NQR_line_MHz": 2.43}, "I": {"Vzz_1e21_V_per_m2": 105, "asymmetry": 0.08, "Vzz_axis": "towards a neighbouring C", "isotope": "127I", "quadrupole_coupling_size_MHz": 1750, "highest_NQR_line_MHz": 524}}}, "structure": {"cell": {"a": 4.033, "b": 5.848, "c": 14.682, "beta": 91.42}, "sites": [["C", "2a", 0.0291, 0.0054, 0.1693], ["C", "2a", 0.0427, 1, 0.2636], ["C", "2a", 0.076, 0.3404, 0.6745], ["C", "2a", 0.1289, 0.3423, 0.8939], ["C", "2a", 0.2466, 0.1416, 0.6933], ["C", "2a", 0.3002, 0.1433, 0.8641], ["C", "2a", 0.3481, 0.0553, 0.7787], ["H", "2a", 0.0255, 0.3819, 0.6034], ["H", "2a", 0.1339, 0.1969, 0.0645], ["H", "2a", 0.1717, 0.1448, 0.2944], ["H", "2a", 0.4062, 0.0439, 0.9202], ["H", "2a", 0.4873, 0.897, 0.7788], ["O", "2a", 0.106, 0.3875, 0.977], ["O", "2a", 0.1789, 0.1807, 0.1316], ["I", "2a", 0.3869, 0.9417, 0.5804]], "relaxed_in": "r²SCAN+rVV10", "starting_structure": "a measured one from the Crystallography Open Database"}, "ground_state": {"method": "r²SCAN+rVV10", "program": "dft", "energy_above_hull_meV_per_atom": 301, "magnetic_order": "none"}, "notes_on_the_results": {"notes": ["Among the atoms of I, Vzz lies along 2 different directions.", "By Löwdin's projections, I's p orbital along the axis of Vzz holds 1.12 electrons, and the two across it 1.93 each on average. These counts move charge from anions to cations, so they compare only between sites with like neighbours, and to about 0.03 electron. In our tests such counts followed large changes of a gradient, but not always those of about 10%."]}, "run_times": {"this_property": ["r²SCAN+rVV10 single point with electric field gradients (30 atoms, 112 k-points): 18 s on 16 vCPUs (AMD EPYC).", "r²SCAN+rVV10 single point (30 atoms, 112 k-points): 18 s on 16 vCPUs (AMD EPYC).", "Together these used 9.6 vCPU-minutes."]}}